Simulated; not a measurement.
{"fragment": "cyclo[CCCHCHCH]", "formula": "C5H3", "face": "β-Mo₂N(001)", "about": "Part of a network of reactions for the thermal atomic layer deposition of Mo2N on itself. The slab was cut from the crystal at rev-vdW-DF2's lattice (a = 4.244, c = 7.987 Å), and is 10.3 Å thick, with its lowest 67% of atoms held and Mo and N outermost. In rev-vdW-DF2 it had the lowest surface energy of 12 endings with the film's own formula, of 8 low-index faces that aren't polar, each in its smallest cell. In rev-vdW-DF2's tests of this slab with Cl, CO and an adatom, a finer k-mesh than the energies' moved an energy of adsorption by up to 0.03 eV (1.3%), a wider cell (where the site was the same) by 0.01 eV (0.4%), and more held layers by 0.01 eV (0.6%), where the percentages are of those energies' mean size. In rev-vdW-DF2 3.5% of the bulk crystal's phonon modes are imaginary, down to 125i cm⁻¹, so it may distort, though this slab didn't. By that functional's static energies this ending would take up more N wherever the film is stable, so a lone fragment here binds to a face that would probably be partly covered. Vibrations are taken on a rigid slab, so by the reduced mass the stretch of a bond to one of its N, other than H's, can be a quarter or more too low. The film is taken to be this form of the crystal, though it may grow in another, or be amorphous.", "method": "Plane-wave PAW DFT. rev-vdW-DF2 made the structures and vibrations, from starts that learned potentials proposed, and r²SCAN+rVV10, optB88-vdW and RPBE are single points on those structures. optB88-vdW is close kin to rev-vdW-DF2, so their agreement shows little, and RPBE has no dispersion, so it binds large fragments too weakly. A star marks what is adsorbed. Each fragment is alone in its cell on a clean face, where a film that grows is crowded and rough. Energies are electronic, with no zero-point energy unless they say so. The slab is Mo72N36, with its lowest 72 atoms held, in a cell of 1.08 nm² by 27.5 Å, with a dipole correction. Its k-mesh is 2×2 shifted for structures and 3×3 shifted for energies, which are extrapolated from a Gaussian smearing of 0.2 eV. Each energy had a search for lower electronic states. rev-vdW-DF2's also tested for a magnet, and the other methods have spin only where it found one. Free molecules and solids were relaxed in rev-vdW-DF2 too, in cells and meshes of their own, and each method has one cutoff for them and the slab. Atoms count as bonded within 1.22 times the sum of their covalent radii plus 0.1 Å, and hollows of different stacking aren't told apart. Wavenumbers are with the slab held still, so by the reduced mass the stretch of a bond to one of its atoms is too low, by up to about half where that atom is much the lighter.", "search": "The learned potential PET-MAD relaxed 112 starts, which were made by docking it at random sites. It then tried 96 changes to the lowest. Another learned potential relaxed 144 more starts. DFT relaxed 2 of the proposed structures.", "known_errors": ["Against 9 binding energies of H, O and small molecules on Ru, Rh and Ir, derived from measurements, the mean absolute error was 0.33 eV (29% of the mean size) in rev-vdW-DF2, 0.49 (43%) in r²SCAN+rVV10, 0.33 (29%) in optB88-vdW and 0.29 (25%) in RPBE. In rev-vdW-DF2, all of them were too strong. RPBE's error is mostly that of NH₃ and two alkanes, which it binds too weakly or not at all. In rev-vdW-DF2, 7 differences between them of over 0.2 eV (0.61 on average) were 25% off, and 100% had the right sign. So rev-vdW-DF2 missed our pass mark (0.2 eV and 25%, with differences under 50% off and 85% right in sign). Trends between faces are barely tested. No measured case had a halogen, a precursor or a large ligand, or was on Mo or a compound.", "A random 75 early fragments were searched again, about three times as hard and from another seed. In rev-vdW-DF2 that found a state over 0.1 eV lower (3% of a mean formation energy) in 6 of them, by at most 0.8 eV. The larger ones among them had had about 50 to 65 starts on PET-MAD, where later ones have 112."], "first_starts_that_became_something_else_on_PET-MAD": {"CCHCHCC* + H*": 1, "CHCHCHCC*": 1}, "formation_energy_eV": {"reaction": "5 CH4(g) → cyclo[CCCHCHCH]* + 8.5 H2(g)", "rev-vdW-DF2": 4.53, "r²SCAN+rVV10": 5.19, "optB88-vdW": 4.54, "RPBE": 6.26, "range": "1.73 eV, 34% of their mean size (0.66 eV without RPBE)", "signs": "agree"}, "in_rev-vdW-DF2": {"bonded": "C to 2 Mo (×2); C to 1 Mo (×2)", "bonds_to_the_slab_Å": {"C1–Mo(s)": [2.1, 2.34], "C2–Mo(s)": [2.1, 2.38], "C3–Mo(s)": [2.42], "C7–Mo(s)": [2.4]}, "own_bonds_Å": {"C1–C2": 1.46, "C2–C3": 1.46, "C3–H4": 1.09, "C3–C5": 1.42, "C5–H6": 1.09, "C1–C7": 1.45, "C5–C7": 1.42, "C7–H8": 1.09}, "bader_charge_e": -1.16, "bader_charges_e": {"C1": -0.43, "C2": -0.44, "C3": -0.18, "H4": 0.04, "C5": -0.03, "H6": 0.04, "C7": -0.19, "H8": 0.04}, "work_function_eV": {"clean": 4.15, "with_it": 4.14}, "d_band_centre_of_the_bonded_atoms_when_clean_eV": -0.3, "largest_move_of_a_slab_atom_Å": 0.15, "wavenumbers_cm-1": "163 172 252 259 295 358 560 607 720 736 815 842 869 990 1024 1057 1077 1160 1241 1337 1354 3078 3086 3102", "poses_and_their_eV_above_it_on_the_structures_mesh": [["C to 2 Mo (×2); C to 1 Mo (×2)", 0.0], ["C to 2 Mo (×2); C to 3 Mo; C to 1 Mo (×2)", 0.55]], "structure_Å": "C1 0.00 0.00 1.31; C2 1.46 0.03 1.29; C3 1.90 1.16 2.09; H4 2.90 1.33 2.49; C5 0.73 1.78 2.61; H6 0.72 2.62 3.31; C7 -0.43 1.12 2.13; H8 -1.44 1.29 2.52; Mo(s) -0.70 -1.18 -0.28; Mo(s) -0.63 1.68 -0.20; Mo(s) 2.24 1.68 -0.24; Mo(s) 2.27 -1.19 -0.21"}, "run_times": ["a search for a fragment's poses with the learned potential PET-MAD (116 atoms): 747 s on 16 vCPUs (AMD EPYC).", "relaxations with a learned potential, and not DFT (116 atoms): 26 s on one shared H100.", "rev-vdW-DF2 relaxation of a slab, 3 runs (108 to 116 atoms): 56 to 196 s each on 16 vCPUs (AMD EPYC, Intel Xeon).", "rev-vdW-DF2 single point on a slab, with a search for lower electronic states, 3 runs (108 to 116 atoms): 31 to 1,762 s each on 16 vCPUs (AMD EPYC, Intel Xeon).", "r²SCAN+rVV10 single point on a slab, with a search for lower electronic states, 2 runs (108 to 116 atoms): 227 to 432 s each on 16 vCPUs (AMD EPYC, Intel Xeon).", "optB88-vdW single point on a slab, with a search for lower electronic states, 2 runs (108 to 116 atoms): 95 to 170 s each on 16 vCPUs (Intel Xeon).", "RPBE single point on a slab, with a search for lower electronic states, 2 runs (108 to 116 atoms): 122 to 124 s each on 16 vCPUs (Intel Xeon).", "rev-vdW-DF2 force constants of an adsorbate by finite differences in the DFT code, 2 runs (116 atoms): 613 to 3,838 s each on 16 vCPUs (AMD EPYC, Intel Xeon)."]}